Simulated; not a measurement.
{"formula": "Ba3Sr2CaS6", "space_group": "C2/m", "property": "relaxed structure and formation energy", "method": {"name": "r²SCAN+rVV10", "program": "dft", "known_error": "On compounds with a large volume per atom in our tests, it missed measured formation enthalpies by 0.06 eV per atom and volumes by 1.7% on average. Its competing phases and elements may have used any of our builds. Put on one zero, their energies agreed within 0.13 meV per atom in nine of ten, but about one magnetic run in fifty ended in another state."}, "notes": ["A learned potential took the relaxation's first steps, and DFT finished it. No distortion of lower symmetry was looked for, except any that an order of spins or orbitals brings, so the crystal may be unstable against one.", "The hull is built from a list of measured and predicted phases of these elements, in the same method. Most of those were relaxed by a learned potential and then loosely by DFT, which in a few left the potential's cell as it was.", "A label such as Ba1 counts that element's sites, in the structure's order.", "The formation energy is relative to bcc Ba, fcc Sr (ferromagnetic in r²SCAN+rVV10, unlike the real metal; the moments lower that metal by about 8 meV per Sr atom), fcc Ca and orthorhombic S₈.", "Our list of phases has no other structure of this formula, so none was compared.", "The gap in r²SCAN+rVV10 is typically 20 to 30% too narrow, by our tests."], "structure": {"cell": {"a": 7.521, "b": 13.022, "c": 7.551, "beta": 109.41}, "sites": [["Ba", "2a", 0, 0, 0], ["Ba", "4g", 0, 0.3325, 0], ["Sr", "4h", 0, 0.1666, 0.5], ["Ca", "2d", 0, 0.5, 0.5], ["S", "4i", 0.2517, 0, 0.7317], ["S", "8j", 0.2397, 0.3373, 0.731]], "relaxed_in": "r²SCAN+rVV10", "before_relaxation": {"source": "a calculated one from the Alexandria database", "space_group": "C2/m", "cell": {"a": 7.596, "b": 13.153, "c": 7.612, "beta": 109.44}, "sites": [["Ba", "2a", 0, 0, 0], ["Ba", "4g", 0, 0.3329, 0], ["Sr", "4h", 0, 0.1665, 0.5], ["Ca", "2d", 0, 0.5, 0.5], ["S", "4i", 0.2514, 0, 0.7315], ["S", "8j", 0.2399, 0.3371, 0.7309]]}}, "values": {"formation_energy_eV_per_atom": -2.438, "energy_above_hull_meV_per_atom": 30, "cohesive_energy_eV_per_atom": 5.04, "band_gap_eV": 2.53, "gap_is_direct": false, "least_direct_gap_eV": 2.85, "density_g_per_cm3": 3.9, "volume_Å3_per_atom": 29.07, "magnetic_order": "none", "dimensions_of_bonding": 3, "is_polar": false, "nearest_neighbours_Å": {"Ca–S": 2.95, "Sr–S": 3.02, "Ba–S": 3.13}, "neighbours": {"Ba1": "6 S (4 at 3.13 and 2 at 3.20 Å) [BaS₆ octahedron, angles 85 to 95°]", "Ba2": "6 S (2 at 3.13, 2 at 3.14 and 2 at 3.19 Å) [BaS₆ octahedron, angles 85 to 94°]", "Sr": "6 S at 3.02 Å [SrS₆ octahedron, angles 85 to 93°]", "Ca": "6 S at 2.95 Å [CaS₆ octahedron]", "S1": "1 Ca at 2.95 Å, 2 Sr at 3.02 Å and 3 Ba (2 at 3.14 and 1 at 3.20 Å)", "S2": "1 Ca at 2.95 Å, 2 Sr at 3.02 Å and 3 Ba (2 at 3.13 and 1 at 3.19 Å)"}, "lowest_mixture_of_other_formulas": [{"formula": "BaS", "space_group": "Fm-3m", "share_of_atoms": 0.5, "formation_energy_eV_per_atom": -2.448, "structure_is_from": "the Materials Project"}, {"formula": "SrS", "space_group": "Fm-3m", "share_of_atoms": 0.333, "formation_energy_eV_per_atom": -2.489, "structure_is_from": "the Materials Project"}, {"formula": "CaS", "space_group": "Fm-3m", "share_of_atoms": 0.167, "formation_energy_eV_per_atom": -2.485, "structure_is_from": "the Materials Project"}], "energy_above_that_mixture_meV_per_atom": 30}, "notes_on_the_results": {"notes": ["Through its 6 S, each Ba shares edges with 6 Ba, 4 Sr and 2 Ca, and corners with 4 Sr and 2 Ca. Through its 6 S, Sr shares edges with 6 Ba, 3 Sr and 3 Ca, and corners with 6 Ba. Through its 6 S, Ca shares edges with 6 Ba and 6 Sr, and corners with 6 Ba.", "No moments survive from a start with parallel spins.", "The band gap is indirect, from Γ to the zone-boundary point k = (0.5, 0.5, −0.5). The least direct gap lies at the zone-boundary point k = (0, 1, 0). Here k is in the reciprocal axes of the conventional cell."]}, "run_times": {"relaxation_and_ground_state": ["The learned potential PET-MAD, first guess at the structure, which DFT may not use (12 atoms): 12 s on 4 vCPUs (AMD EPYC).", "r²SCAN+rVV10 single point (12 atoms, 3×3×3 k-mesh, spin-polarised): 15 s on 4 vCPUs (AMD EPYC).", "r²SCAN+rVV10 single point (12 atoms, 5×5×5 k-mesh): 9 s on 16 vCPUs (AMD EPYC).", "r²SCAN+rVV10 relaxation (12 atoms, 3×3×3 k-mesh, 4 steps): 6 s on 16 vCPUs (AMD EPYC).", "r²SCAN+rVV10 single point with band energies (12 atoms, 3×3×3 k-mesh, bands at 77 k-points): 9 s on 16 vCPUs (AMD EPYC).", "r²SCAN+rVV10 single point with band energies (12 atoms, 3×3×3 k-mesh, bands at 18 k-points): 14 s on 4 vCPUs (AMD EPYC).", "Together these used 9.1 vCPU-minutes."]}}